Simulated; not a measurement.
{"formula": "KMgP3O9", "space_group": "P-6c2", "property": "point defect", "of": {"defect": "O vacancy", "site": ["O", "12l", 0.0741, 0.4115, 0.12]}, "method": {"name": "DD-RSH-CAM supercell at one k-point, with the atoms held where r²SCAN left them after a search in PBEsol, and corrected for its size", "program": "VASP 6.6.1, with our DFT code for the band gap and the permittivities, and pydefect 0.10.1 for the correction", "known_error": "Seven anion vacancies' levels were 0.2 eV from measured ones on average."}, "notes": ["Only the nearest neighbours are listed, so longer bonds may be left out.", "In our tests on nine oxides of Zn, Cd or main-group metals, DD-RSH-CAM's gap was always wider than the measured one, by 0.7 eV on average. So this gap may be too wide, and levels may lie nearer one edge or both than is given.", "The remaining notes are on the crystal's structure and ground state.", "A real form can lie above another if it is made at high pressure or temperature. DFT can also misrank two forms, as r²SCAN puts rutile above anatase, and hcp Co above bcc.", "The gap in r²SCAN is typically 20 to 30% too narrow, by our tests."], "caution": "Some of these results are doubtful; see the notes after them.", "values": {"host_band_gap_eV": 10.13, "stable_charges": [2, 1, 0], "further_charges_may_be_stable": true, "transition_levels": [{"charges": "+2/+1", "above_valence_band_eV": 3.52, "below_conduction_band_eV": 6.6}, {"charges": "+1/0", "above_valence_band_eV": 3.77, "below_conduction_band_eV": 6.36}]}, "structure": {"cell": {"a": 6.623, "c": 9.822}, "sites": [["K", "2a", 0, 0, 0], ["Mg", "2c", "1/3", "2/3", 0], ["P", "6k", 0.4416, 0.049, 0.25], ["O", "6k", 0.4275, 0.2839, 0.25], ["O", "12l", 0.0741, 0.4115, 0.12]], "relaxed_in": "r²SCAN", "starting_structure": "a measured one from the Crystallography Open Database"}, "ground_state": {"method": "r²SCAN", "program": "our DFT code", "energy_above_hull_meV_per_atom": 6, "magnetic_order": "none"}, "notes_on_the_results": {"notes": ["Charges from +2 to 0 were calculated, in a supercell of 84 atoms whose images lie 9.8 Å apart. There, at one mean-value k-point, away from Γ, VASP relaxed seven defect structures with PBEsol, and then, with r²SCAN, the best at each charge that the defect held. A relaxation stops, often at its first step in the second functional, once it is predicted to gain under 4 meV more in the first or 8 meV in the second, and that gain is counted. One that runs out of steps may have up to 50 meV left. The size correction (after Kumagai and Oba) uses a static permittivity of 4.9 to 5.3 by axis. Of two sites it is on the one that is lowest at a charge of +2, by 2.02 eV in PBEsol. Its other charges were started only there, and on another site its levels may differ.", "VASP then ran DD-RSH-CAM on three of the defect's structures and on the perfect cell, with the atoms held. Those are the states that were stable in r²SCAN or might become so, and the hybrid hasn't tested any other charge. The valence-band top is the perfect cell's highest level, moved by r²SCAN's step from its k-point to the true top, and the gap of 10.1 eV is DD-RSH-CAM's by our DFT code. DD-RSH-CAM's share of exact exchange falls from 100% at short range to 43% at long range, which is the inverse of the crystal's electronic permittivity, and is half way between at 0.3 Å.", "As the Fermi level rises through the gap, the defect's charge goes from +2 to +1, then 0. (+2/+1) lies 3.52 eV above the valence-band top and 6.60 eV below the conduction-band bottom. (+1/0) lies 3.77 eV above the valence-band top and 6.36 eV below the conduction-band bottom. No negative state was found to be stable in the gap.", "Counting from the valence-band top, the study from r²SCAN's energies, in HSE06's gap of 7.0 eV, has (+2/+1) at 1.34 eV; (+1/0) at 1.72 eV. That puts (+2/+1) 5.67 eV and (+1/0) 5.30 eV below HSE06's conduction-band bottom.", "At a charge of +2, one O atom nearby moves 2.0 Å, to lie between two empty sites, and then has 1 P at 1.46 Å, while one other O atom moves 1.8 Å towards the site. At a charge of +1, with one unpaired electron and 72% of the atoms' spin on one P and one O, its nearest P (at first 1.49 Å away) moves about 0.15 Å outwards. At a charge of 0, its nearest P (at first 1.49 Å away) moves about 0.2 Å inwards.", "At a charge of 0, DD-RSH-CAM leaves a force of 1.8 eV/Å, net of any in the perfect cell, on an atom, so that state might gain up to some tenths of an eV by relaxing.", "No run was made at a negative charge, since the search stops where PBEsol shows no level of the defect's own for more electrons, so such a state isn't ruled out.", "The remaining notes are on the crystal's structure and ground state.", "The crystal lies 6 meV per atom above another structure of this formula, one from our own calculations in space group R3."]}, "run_times": {"this_property": ["Our DFT code, r²SCAN DFPT permittivity and Born charges with their ground state (28 atoms, 48 k-points, further k-points of its own for the field's response): 17 s on 16 vCPUs (AMD EPYC).", "Our DFT code, RPA@r²SCAN dielectric matrix at one q-point with its ground state (28 atoms, 4 k-points, 1,556 empty bands, 150 eV screening cutoff): 70 s on 16 vCPUs (Intel Xeon).", "Our DFT code, DD-RSH-CAM single point (28 atoms, 18 k-points): 42 s on 16 vCPUs (AMD EPYC).", "Our DFT code, DD-RSH-CAM's screened stand-in single point with band energies (28 atoms, 18 k-points, bands at 1 k-point): 60 s on 16 vCPUs (AMD EPYC).", "Our DFT code, r²SCAN single point (28 atoms, 48 k-points): 18 s on 4 vCPUs (AMD EPYC).", "Our DFT code, HSE06 single point with band energies (28 atoms, 18 k-points, bands at 1 k-point): 48 s on 16 vCPUs (AMD EPYC).", "Our DFT code, r²SCAN single point with band energies (28 atoms, 75 k-points, bands at 4 k-points): 18 s on 4 vCPUs (AMD EPYC).", "Our DFT code, r²SCAN DFPT Γ-point phonons, permittivity and Born charges with their ground state (28 atoms, 48 k-points, further k-points of its own for the field's response): 70 s on 16 vCPUs (AMD EPYC).", "pydefect, finite-size charge corrections, 9 runs: 2 to 4 s each on 4 vCPUs, summing to 23 s.", "Its runs, timed or not, include those on the perfect crystal, and the semilocal search for the defect's structures."]}}